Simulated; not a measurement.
{"formula": "Ce2ICl5", "space_group": "Pm", "property": "effective masses", "method": {"name": "r²SCAN+U without spin–orbit coupling or phonons, as the bare bands' conductivity masses, averaged over each edge's carriers at 300 K", "program": "The DFT code and BoltzTraP2 26.3.1", "known_error": "Our tests don't cover masses that fail their checks, or that are from a gap under 0.1 eV."}, "notes": ["Values are capped at 50 mₑ. A heavier mass is only rough, and the interpolation's noise can make it far too light.", "These masses can depend strongly on the U, and with the same U two codes differed by a quarter in one of our tests. Real carriers in such a crystal may hop as small polarons, which are left out.", "The remaining notes are on the crystal's structure and ground state.", "In our tests on UO₂, CeO₂ and CeF₃, the gap in r²SCAN+U was about 1 to 3 eV too narrow (against the measured gaps in Chen and Kaltsoyannis, J. Phys. Chem. C 126, 11426, 2022; Lukens et al., Chemical Science, 2023; and Itoh et al., Journal of Luminescence, 2009).", "r²SCAN+U can choose the wrong magnetic order, or give one to a crystal that really has none."], "caution": "The crystal's structure or ground state is in some doubt; see the notes after the results.", "values": {"electron_mass_mₑ": null, "hole_mass_mₑ": null}, "structure": {"cell": {"a": 7.48, "b": 4.328, "c": 7.842, "beta": 116.12}, "sites": [["Ce", "1a", 0, 0, 0], ["Ce", "1b", 0.3469, 0.5, 0.6708], ["I", "1a", 0.4255, 0, 0.4001], ["Cl", "1a", 0.0754, 0, 0.6344], ["Cl", "1a", 0.5768, 0, 0.931], ["Cl", "1b", 0.2642, 0.5, -0.0006], ["Cl", "1b", 0.7786, 0.5, 0.75], ["Cl", "1b", 0.9798, 0.5, 0.2431]], "relaxed_in": "r²SCAN+U (U = 1 eV on Ce)", "starting_structure": "a calculated one from the Open Quantum Materials Database"}, "ground_state": {"method": "r²SCAN+U", "program": "dft", "energy_above_hull_meV_per_atom": 21, "magnetic_order": "ferromagnetic", "kind_of_order_is_decided_in_this_method": false}, "notes_on_the_results": {"notes": ["Carrier masses, by BoltzTraP2 on the DFT code's bands in r²SCAN+U without spin–orbit coupling, whose gap is 1.88 eV. They are averaged over the carriers in all of a band edge's valleys at 300 K, with one relaxation time, and over magnetic domains. Below, k is in the reciprocal axes of the conventional cell. The figures in these notes are only a guide, and aren't given as values.", "Electrons, whose edge lies at the zone-boundary point k = (0, 0.5, 0): 8.86 mₑ along b, 26.3 along [101] and 43.6 at 3° from [10−1], with a harmonic mean of 17.3. Their density-of-states mass, that of one band with both spins which would hold as many carriers as all their valleys do, is 10.6 mₑ. At the edge's own wavevector, the next band of its spin lies 0.03 eV higher. Among the states within 0.1 eV of the edge, that vertical distance falls to zero. The other spin's edge lies about 0.88 eV higher.", "Holes, whose edge lies at the zone-boundary point k = (0, 0, 0.5): 6.33 mₑ along b and over 100 across that direction, with a harmonic mean of 17.2. Their density-of-states mass, that of one band with both spins which would hold as many carriers as all their valleys do, is 12.0 mₑ. At the edge's own wavevector, the next band of its spin lies 0.07 eV lower. Among the states within 0.1 eV of the edge, that vertical distance falls to about 0.03 eV. The other spin's edge lies about 0.67 eV lower.", "The interpolation failed our checks on a uniform k-mesh of 240 points, so these masses are from one of 1,760, with any finer points near the band edges.", "These masses aren't settled, since they fail our usual checks: the interpolation misses further levels near the edges by about 12 meV; an interpolated band edge lies 35 meV from the calculated one; the electrons' and holes' interpolated slopes are too far from the calculated ones.", "The remaining notes are on the crystal's structure and ground state.", "The magnetic order is undecided, since the lowest states are too close to rank with confidence."]}, "run_times": {"this_property": ["r²SCAN+U single point with band energies, 31 runs (8 atoms, 180 k-points, spin-polarised): from 2.1 min (bands at 440 k-points) to 10 min (bands at 718 k-points) on 16 vCPUs, summing to 3.3 h.", "BoltzTraP2, band interpolation and Boltzmann transport, 2 runs (8 atoms, 8 bands): 6 s (340 irreducible k-points) and 25 s (766 irreducible k-points) on 4 vCPUs (AMD EPYC).", "BoltzTraP2, band interpolation and Boltzmann transport (8 atoms, 8 bands, 5,257 irreducible k-points): 4.6 min on 32 vCPUs (Intel Xeon).", "Together these used 56 vCPU-hours."]}}